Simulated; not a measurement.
{"film": "amorphous InGaZnO₄ of low density (5.24 g/cm³)", "defect": "an oxygen vacancy", "method": "Plane-wave PAW DFT in VASP 6.6.1, with the potentials In_d, Ga_d_GW, Zn, O and H, at 450 eV, in a periodic amorphous cell of about 72 metal atoms, made self-consistent at the one k-point (¼, ¼, ¼). Each run begins with a rough one in PBEsol, which in a charged cell gives a BRMIX warning, as it starts from neutral atoms. Every run is a single point at a structure that r²SCAN relaxed in our DFT code, in a cell that a learned potential had quenched. A defect's structure is a minimum from a search about one site. It needn't be the lowest there, nor its charge the stable one. The cell has one defect for about 100 O, and a uniform background cancels any charge. Its O are matched to the perfect film's by the least movement, which also names any vacant site, and a distance from the defect is from the nearest of that site and its H. r²SCAN and LAK are meta-GGAs, and HSE06 is a screened hybrid. A quadrupole coupling, as NMR sees it, is C_Q = eQV_zz/h, where V_zz is the largest principal value in size of the electric field gradient at the nucleus, with the atoms at rest and no spin. η is that tensor's asymmetry, from 0 to 1, and near 1 the sign of C_Q means little. Q is 2.85783 for ²H, −25.58 for ¹⁷O, 772 for ¹¹⁵In, 107 for ⁷¹Ga and 122 for ⁶⁷Zn, in mb (Pyykkö, Mol. Phys. 116, 1328, 2018), the last good to 8%. The cores are frozen, so their polarisation is left out. The atoms described are any H, any hydroxyl's O, the nearest metal to any H on metal and, where electrons are trapped, the nearby metal or pair of metals whose spheres gain most s electrons in r²SCAN. Beside an H, those must also match the metals that hold the electrons in our DFT code. If that leaves no O or no metal, the most changed one is added, which is that within 4 Å whose 1s level the defect moves most, up or down. In, Ga and Zn count as bonded to O within 2.65, 2.35 and 2.5 Å, and to H within 2.45, 2.2 and 2.25, and H to O within 1.3.", "film's_making": "The film is modelled by 8 cubic, periodic and stoichiometric cells of 168 atoms, with no surface and no hydrogen of their own. A learned potential cooled each from a melt, at 10 K/ps from 1,900 to 700 K, in a swollen box that it then released, which left it less dense, with wider voids. r²SCAN relaxed the cells to zero pressure, though a cube keeps a shear stress of about 1 GPa, and aged them: it put a vacancy (neutral, and +2) or a proton at each O, or a hydride beside each metal atom, relaxed, undid that and relaxed again, and kept any form that was over 0.04 eV lower with no O–O or metal–metal bond. A wider search can still find lower ones. A sputtered or ALD film isn't made so, and its structure may differ.", "known_errors": "Against PySCF's r²SCAN with all electrons in 11 small molecules, the gradients at In, Ga and Zn were on average 10 to 12% too small with the usual potentials, and 2 to 4% with semicore ones, which free the next s and p shells. With either they were about 4% too small at O, and 3% too large at H. In four cells of amorphous InGaZnO₄, semicore potentials raised In's by 10%, Ga's by 9% and Zn's by 4%. No value here is corrected for that. In five defects' cells with the usual potentials, a cutoff of 600 eV or four k-points moved an element's in r²SCAN by under 1% on average. No larger cell was tried, and no second code has repeated a film.", "lab_check": "Against seven measured couplings of Zn, Ga and O in crystalline oxides and hydroxides, r²SCAN's median miss was 20%, which misses our bar of 15%, LAK's 20% and HSE06's 18%. r²SCAN's were 20 to 26% too small at three Ga, 43% at the one Zn, and up to 17% too large at three O. With semicore potentials, which we tried afterwards, its median miss was 18%. We found none at In or H, or in a film.", "series": "Quadrupole couplings: oxygen vacancies in amorphous InGaZnO₄ of low density (5.24 g/cm³)", "cell": {"name": "cell 1, site 167", "atoms_with_no_defect": "In24 Ga24 Zn24 O96", "side_Å": 13.43, "film's_density_g/cm³": 5.24}, "charge": "0", "metals_about_the_vacant_site_in_the_perfect_film": "InGaZn", "atoms_within_4_Å_of_the_defect_or_described_below,_by_their_numbers_in_this_cell,_xyz_in_Å": "the vacant site: 0.00 0.00 0.00; Zn 51: 1.35 -0.26 0.77; Ga 38: -0.19 1.71 0.56; O 112: -1.25 -1.68 0.43; In 23: -1.55 -1.31 -1.51; Zn 53: -1.53 -0.64 2.02; O 161: -1.50 1.31 1.84; O 163: -1.21 2.22 -0.99; In 18: 0.16 1.78 -2.53; O 80: 2.42 -1.86 0.58; O 146: 1.82 0.93 2.40; O 159: 0.77 -2.31 -2.05; O 73: -0.96 -0.08 -3.04; O 122: 0.00 -1.20 3.06; O 76: 0.46 3.43 1.05; O 99: 1.66 0.54 -3.27; Ga 40: 0.91 0.21 3.81; Zn 68: -1.75 -3.58 0.29", "nuclei": [{"nucleus": "¹⁷O of atom 122", "is": "the most changed O within 4 Å", "neighbours_(and_how_many_O_each_metal_has)": "Ga at 1.84 Å (4 O), Zn at 1.94 Å (4 O), In at 2.08 Å (5 O)", "from_the_defect_Å": 3.29, "in_the_perfect_film": "Ga at 1.89 Å (4 O), Zn at 1.94 Å (4 O), In at 2.17 Å (5 O), Zn at 2.21 Å (4 O)", "moved_from_there_Å": 0.26, "in_the_perfect_film_in_r²SCAN": {"C_Q_MHz": 1.75, "η": 0.9}, "C_Q_MHz": {"r²SCAN": 4.34, "LAK": 3.98, "HSE06": 4.58}, "η": {"r²SCAN": 0.36, "LAK": 0.32, "HSE06": 0.38}}, {"nucleus": "⁶⁷Zn of atom 51", "is": "a metal with a share of the trapped electrons", "neighbours": "O at 1.94 and 2.07 Å; nearest metal Ga at 2.51 Å", "from_the_defect_Å": 1.57, "in_the_perfect_film": "O at 1.90, 1.95, 2.03 and 2.21 Å; nearest metal Ga at 2.87 Å", "moved_from_there_Å": 0.6, "s_electrons_gained_in_r²SCAN": 0.1, "in_the_perfect_film_in_r²SCAN": {"C_Q_MHz": 25.8, "η": 0.9}, "C_Q_MHz": {"r²SCAN": 33.7, "LAK": 34.4, "HSE06": 34.7}, "η": {"r²SCAN": 0.83, "LAK": 0.82, "HSE06": 0.86}}, {"nucleus": "⁷¹Ga of atom 38", "is": "a metal with a share of the trapped electrons", "neighbours": "O at 1.87, 1.90 and 1.92 Å; nearest metal Zn at 2.51 Å", "from_the_defect_Å": 1.81, "in_the_perfect_film": "O at 1.82, 1.86, 1.86 and 1.91 Å; nearest metal Zn at 3.07 Å", "moved_from_there_Å": 0.29, "s_electrons_gained_in_r²SCAN": 0.09, "in_the_perfect_film_in_r²SCAN": {"C_Q_MHz": 20.7, "η": 0.25}, "C_Q_MHz": {"r²SCAN": -13.3, "LAK": -14.6, "HSE06": -14.3}, "η": {"r²SCAN": 0.6, "LAK": 0.55, "HSE06": 0.59}}], "other_atoms_within_4_Å": {"columns": "the atom (and its neighbours), its distance from the defect in Å, C_Q in MHz in the perfect film in r²SCAN, the same here in r²SCAN, LAK and HSE06, and η here in r²SCAN", "rows": ["O 112 (InZn2, was InGaZn2) 2.14 2.59 4.58 4.27 4.82 0.82", "In 23 (5 O) 2.53 207 -354 -351 -379 0.51", "Zn 53 (4 O) 2.61 20.5 9.0 9.2 9.2 0.22", "O 161 (InGaZn) 2.71 4.73 4.70 4.25 4.95 0.60", "O 163 (InGa2) 2.71 5.33 5.62 5.15 5.82 0.67", "In 18 (5 O) 3.09 167 -158 -157 165 0.99", "O 80 (InGaZn) 3.11 4.90 5.35 4.89 5.58 0.47", "O 146 (InGaZn) 3.15 4.79 5.38 4.96 5.60 0.20", "O 159 (In4, was In3) 3.18 -4.83 -3.84 -3.55 -4.06 0.42", "O 73 (In3Ga) 3.19 -3.14 -3.90 -3.73 -4.02 0.36", "O 76 (Ga2Zn) 3.61 5.25 4.81 4.47 4.95 0.52", "O 99 (In3) 3.71 4.71 4.62 4.11 4.95 0.57", "Ga 40 (4 O) 3.92 16.3 -11.2 -11.2 -11.7 0.76", "Zn 68 (4 O) 4.00 -25.7 -23.0 -23.2 -24.0 0.92"]}, "run_times": ["r²SCAN ground state, with core levels and field gradients, in VASP, 2 runs (167 to 168 atoms): 711 to 1,159 s each on 16 vCPUs (AMD EPYC).", "LAK ground state, with core levels and field gradients, in VASP (167 atoms): 1,483 s on 16 vCPUs (Intel Xeon).", "HSE06 ground state, with core levels and field gradients, in VASP (167 atoms): 3,565 s on 16 vCPUs (Intel Xeon)."]}